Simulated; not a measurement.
{"formula": "Mg3Si9B36C", "space_group": "R3m", "property": "effective masses", "method": {"name": "r²SCAN without spin–orbit coupling or phonons, as the bare bands' conductivity masses, averaged over each edge's carriers at 300 K", "program": "The DFT code and BoltzTraP2 26.3.1", "known_error": "In our tests against HSE06 with spin–orbit coupling, r²SCAN's mean masses were 8% off for the electrons of 12 semiconductors and 13% off for the holes of nine, which were mostly too light."}, "notes": ["A carrier's mass is the harmonic mean over directions.", "The distance to the next band is the least at one k-point, among the states within 0.1 eV of the edge.", "Coordinates of k are in the reciprocal axes of the conventional cell.", "The remaining notes are on the crystal's structure and ground state.", "The gap in r²SCAN is typically 20 to 30% too narrow, by our tests."], "values": {"electron_mass_mₑ": 0.43, "electron_masses_by_direction_mₑ": {"in the ab plane": 0.47, "along c": 0.36}, "electron_density_of_states_mass_mₑ": 0.94, "effective_density_of_conduction_states_at_300_K_per_cm3": 2.3e+19, "conduction_bottom_at": "zone-boundary point k = (0.5, 0, 0.5)", "distance_to_the_next_conduction_band_eV": 0.52, "hole_mass_mₑ": 0.95, "hole_masses_by_direction_mₑ": {"in the ab plane": 1.1, "along c": 0.75}, "hole_density_of_states_mass_mₑ": 2.2, "effective_density_of_valence_states_at_300_K_per_cm3": 8.4e+19, "valence_top_at": "zone-boundary point k = (0.5, 0, 0.5)", "distance_to_the_next_valence_band_eV": 0.22}, "structure": {"cell": {"a": 10.084, "c": 16.382}, "sites": [["Mg", "9b", 0.1653, 0.8347, 0], ["Si", "3a", 0, 0, 0.1011], ["Si", "3a", 0, 0, 0.2445], ["Si", "3a", 0, 0, 0.6257], ["Si", "9b", 0.132, 0.868, 0.2769], ["Si", "9b", 0.2027, 0.7973, 0.7303], ["B", "9b", 0.0969, 0.9031, 0.5676], ["B", "9b", 0.1482, 0.8518, 0.4004], ["B", "9b", 0.1901, 0.8099, 0.6062], ["B", "9b", 0.2474, 0.7526, 0.4404], ["B", "18c", 0.0034, 0.1765, 0.8694], ["B", "18c", 0.0084, 0.3035, 0.5539], ["B", "18c", 0.0438, 0.3714, 0.4519], ["B", "18c", 0.1557, 0.4876, 0.1384], ["C", "3a", 0, 0, 0.7371]], "relaxed_in": "r²SCAN", "starting_structure": "a calculated one from the Materials Project"}, "ground_state": {"method": "r²SCAN", "program": "dft", "energy_above_hull_meV_per_atom": 0, "magnetic_order": "none"}, "run_times": {"this_property": ["r²SCAN single point with band energies, 6 runs (49 atoms, 3×3×3 k-mesh): from 14 s (bands at 19 k-points) to 2.5 min (bands at 320 k-points) on 16 vCPUs (AMD EPYC), summing to 6.5 min.", "BoltzTraP2, band interpolation and Boltzmann transport (49 atoms, 6 bands, 398 irreducible k-points): 7 s on 4 vCPUs (Intel Xeon).", "Together these used 1.7 vCPU-hours."]}}